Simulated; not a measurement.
{"material": "GaN/In₀.₀₆₂₅Al₀.₆₈₇₅Ga₀.₂₅N on GaN(0001)", "family": "junctions of wurtzite nitrides and oxides", "design": {"substrate": "GaN", "face": "0001", "first": "GaN", "second": "In0.0625Al0.6875Ga0.25N"}, "junction": "GaN/In₀.₀₆₂₅Al₀.₆₈₇₅Ga₀.₂₅N on GaN(0001)", "substrate": "GaN", "face": "0001", "method": "VASP. Each layer is strained to the substrate's lattice and relaxed in r²SCAN+rVV10. Its band edges are HSE06's, plus the shift that spin–orbit coupling gives the valence edge in r²SCAN. A superlattice of the two, relaxed in r²SCAN, lines them up. An alloy's conduction edge is the centre of its lowest unfolded valley.", "check_against_measurements": {"summary": "Against ten measured wurtzite junctions, all with GaN or ZnO as one side, changes in the barrier for holes were worse than predicting none. That comes from ScAlN on GaN, which missed a second-hand value (Jin et al., 2020, as quoted by Lonergan et al., 2026) by 0.79 eV. Our DFT code gives the same barrier within 0.01, and the cause is unchecked. Scandium was left out of these rules after that was seen. The other nine missed by 0.07 on average, where their measured barriers average only 0.11 and none is over 0.25, so they miss the bar too. Of four barriers for electrons, two came out at about half the measured value, and one at over twice it. Larger barriers are unchecked, and the gaps weren't scored.", "properties": {"barrier for electrons": {"bar": "missed, with only four measured junctions against the six needed, which were 0.18 eV off on barriers that average 0.33", "least_change_taken_as_resolved": "0.35 eV"}, "barrier for holes": {"bar": "missed, with an error in a change of 0.25 eV, or 0.09 without one junction with scandium, where predicting no change has 0.17 and the bar is half of that", "least_change_taken_as_resolved": "0.35 eV"}}, "failed": {"barrier for holes, counting one junction with scandium, which was then left out of the family": "an error in a change of 0.25 eV, against a bar of 0.09 and 0.17 for predicting no change"}}, "limits": "The atoms are at rest and the interfaces abrupt. Each layer is taken as coherent and uniform, whether or not it could be grown so. This method's gaps are mostly too small, by up to about 0.3 eV in cubic III–V compounds, 0.5 in cubic II–VI ones and 0.9 in ZnO, so it can close a narrow gap that is really open. On this polar face the layers' polarisation gives them fields. The barriers are the steps at the interfaces, without those. An alloy's small cell can split its top valence bands without any strain, which lifts its valence edge. The small cell also mixes the valleys, so the conduction edge can lie 0.3 eV above the cell's lowest level, and is then uncertain by about 0.1. The line-up is the mean over two cuts of the alloy's cell, of which the first is shown.", "definition": "A barrier is the step in energy that a carrier meets in passing from the first layer into the second, as the mean of the superlattice's two interfaces. For electrons it is the second layer's conduction edge less the first's, and for holes the first layer's valence edge less the second's.", "barriers_eV": {"HSE06": {"electrons": 0.61, "holes": 0.38}, "HSE06 with spin–orbit coupling": {"electrons": 0.61, "holes": 0.38}}, "alignment_as_calculated": "of type I, with both carriers in the first layer", "fields_along_0001_in_the_superlattices_layers_MV_per_cm": [-2.6, 3.0], "first_layer": {"material": "GaN", "cell": "four atoms", "unstrained_a_by_Vegards_law_A": 3.182, "mean_strain_in_plane_percent": 0.0, "strain_along_growth_axis_percent": -0.0, "mean_tensile_stress_in_plane_GPa": 0.0, "mean_bond_lengths_A": {"Ga–N": 1.947}, "band_gap_eV": {"HSE06": 3.224, "HSE06 with spin–orbit coupling": 3.223}, "HSE06_valleys_above_conduction_edge_eV": {"Γ": [-0.0], "U": [2.18, 2.18, 2.18], "K": [3.11], "M": [3.15, 3.15, 3.15]}, "r2SCAN_splitting_of_top_two_valence_bands_eV": 0.004, "structure_before_relaxing": {"cell_A": [[3.182, 0.0, 0.0], [-1.591, 2.756, 0.0], [0.0, 0.0, 5.181]], "symbols": ["Ga", "N", "Ga", "N"], "positions_A": [[0.0, 1.837, 1.295], [0.0, 1.837, 3.238], [1.591, 0.919, 3.886], [1.591, 0.919, 0.648]]}, "structure_after_relaxing": {"cell_A": [[3.182, 0.0, 0.0], [-1.591, 2.756, 0.0], [0.0, 0.0, 5.181]], "symbols": ["Ga", "N", "Ga", "N"], "positions_A": [[0.0, 1.837, 1.291], [0.0, 1.837, 3.243], [1.591, 0.919, 3.881], [1.591, 0.919, 0.652]]}}, "second_layer": {"material": "In0.0625Al0.6875Ga0.25N", "cell": "one special quasirandom structure of 32 atoms", "unstrained_a_by_Vegards_law_A": 3.149, "mean_strain_in_plane_percent": 1.05, "strain_along_growth_axis_percent": -0.35, "mean_tensile_stress_in_plane_GPa": 4.9, "mean_bond_lengths_A": {"Al–N": 1.907, "Ga–N": 1.96, "In–N": 2.097}, "band_gap_eV": {"HSE06": 4.215, "HSE06 with spin–orbit coupling": 4.213}, "HSE06_valleys_above_conduction_edge_eV": {"Γ": [0.0], "U": [1.53, 1.57, 1.55], "K": [2.02], "M": [2.24, 2.32, 2.2]}, "r2SCAN_splitting_of_top_two_valence_bands_by_strain_and_the_cells_low_symmetry_eV": 0.049, "structure_before_relaxing": {"cell_A": [[6.364, 0.0, 0.0], [-3.182, 5.511, 0.0], [0.0, 0.0, 10.075]], "symbols": ["In", "N", "Al", "N", "Al", "N", "Ga", "N", "Al", "N", "Ga", "N", "Al", "N", "Al", "N", "Ga", "N", "Al", "N", "Al", "N", "Al", "N", "Al", "N", "Ga", "N", "Al", "N", "Al", "N"], "positions_A": [[0.0, 1.837, 1.259], [0.0, 1.837, 3.148], [1.591, 0.919, 3.778], [1.591, 0.919, 0.63], [0.0, 1.837, 6.297], [0.0, 1.837, 8.186], [1.591, 0.919, 8.815], [1.591, 0.919, 5.667], [-1.591, 4.593, 1.259], [-1.591, 4.593, 3.148], [0.0, 3.674, 3.778], [0.0, 3.674, 0.63], [-1.591, 4.593, 6.297], [-1.591, 4.593, 8.186], [0.0, 3.674, 8.815], [0.0, 3.674, 5.667], [3.182, 1.837, 1.259], [3.182, 1.837, 3.148], [4.773, 0.919, 3.778], [4.773, 0.919, 0.63], [3.182, 1.837, 6.297], [3.182, 1.837, 8.186], [4.773, 0.919, 8.815], [4.773, 0.919, 5.667], [1.591, 4.593, 1.259], [1.591, 4.593, 3.148], [3.182, 3.674, 3.778], [3.182, 3.674, 0.63], [1.591, 4.593, 6.297], [1.591, 4.593, 8.186], [3.182, 3.674, 8.815], [3.182, 3.674, 5.667]]}, "structure_after_relaxing": {"cell_A": [[6.364, 0.0, 0.0], [-3.182, 5.511, 0.0], [0.0, 0.0, 10.102]], "symbols": ["In", "N", "Al", "N", "Al", "N", "Ga", "N", "Al", "N", "Ga", "N", "Al", "N", "Al", "N", "Ga", "N", "Al", "N", "Al", "N", "Al", "N", "Al", "N", "Ga", "N", "Al", "N", "Al", "N"], "positions_A": [[-0.01, 1.842, 1.259], [-0.0, 1.796, 3.389], [1.605, 0.905, 3.834], [1.683, 0.829, 0.6], [-0.002, 1.831, 6.29], [-0.036, 1.859, 8.207], [1.606, 0.911, 8.771], [1.602, 0.906, 5.738], [-1.58, 4.593, 1.221], [-1.586, 4.635, 3.14], [0.004, 3.701, 3.823], [-0.001, 3.816, 0.568], [-1.596, 4.588, 6.312], [-1.602, 4.546, 8.194], [-0.0, 3.694, 8.776], [0.003, 3.686, 5.779], [3.189, 1.827, 1.239], [3.186, 1.793, 3.223], [4.761, 0.904, 3.837], [4.679, 0.828, 0.538], [3.184, 1.84, 6.298], [3.217, 1.871, 8.188], [4.757, 0.909, 8.764], [4.762, 0.903, 5.735], [1.578, 4.602, 1.206], [1.588, 4.64, 3.129], [3.18, 3.684, 3.773], [3.182, 3.713, 0.63], [1.597, 4.59, 6.32], [1.601, 4.586, 8.21], [3.181, 3.676, 8.807], [3.18, 3.678, 5.739]]}}, "superlattice_before_relaxing": {"cell_A": [[6.364, 0.0, 0.0], [-3.182, 5.511, 0.0], [0.0, 0.0, 30.696]], "symbols": ["Ga", "N", "Ga", "N", "Ga", "N", "Ga", "N", "Ga", "N", "Ga", "N", "Ga", "N", "Ga", "N", "Ga", "N", "Ga", "N", "Ga", "N", "Ga", "N", "Ga", "N", "Ga", "N", "Ga", "N", "Ga", "N", "Ga", "N", "Ga", "N", "Ga", "N", "Ga", "N", "Ga", "N", "Ga", "N", "Ga", "N", "Ga", "N", "In", "N", "Al", "N", "Al", "N", "Ga", "N", "Al", "N", "Ga", "N", "Al", "N", "Al", "N", "Ga", "N", "Al", "N", "Al", "N", "Al", "N", "Al", "N", "Ga", "N", "Al", "N", "Al", "N", "In", "N", "Al", "N", "Al", "N", "Ga", "N", "Ga", "N", "Al", "N", "Al", "N", "Ga", "N"], "positions_A": [[0.0, 1.837, 1.291], [-0.0, 1.837, 3.243], [1.591, 0.919, 3.881], [1.591, 0.919, 0.652], [0.0, 1.837, 6.471], [-0.0, 1.837, 8.423], [1.591, 0.919, 9.062], [1.591, 0.919, 5.833], [0.0, 1.837, 11.652], [-0.0, 1.837, 13.604], [1.591, 0.919, 14.243], [1.591, 0.919, 11.014], [-1.591, 4.593, 1.291], [-1.591, 4.593, 3.243], [-0.0, 3.674, 3.881], [0.0, 3.674, 0.652], [-1.591, 4.593, 6.471], [-1.591, 4.593, 8.423], [-0.0, 3.674, 9.062], [0.0, 3.674, 5.833], [-1.591, 4.593, 11.652], [-1.591, 4.593, 13.604], [-0.0, 3.674, 14.243], [0.0, 3.674, 11.014], [3.182, 1.837, 1.291], [3.182, 1.837, 3.243], [4.773, 0.919, 3.881], [4.773, 0.919, 0.652], [3.182, 1.837, 6.471], [3.182, 1.837, 8.423], [4.773, 0.919, 9.062], [4.773, 0.919, 5.833], [3.182, 1.837, 11.652], [3.182, 1.837, 13.604], [4.773, 0.919, 14.243], [4.773, 0.919, 11.014], [1.591, 4.593, 1.291], [1.591, 4.593, 3.243], [3.182, 3.674, 3.881], [3.182, 3.674, 0.652], [1.591, 4.593, 6.471], [1.591, 4.593, 8.423], [3.182, 3.674, 9.062], [3.182, 3.674, 5.833], [1.591, 4.593, 11.652], [1.591, 4.593, 13.604], [3.182, 3.674, 14.243], [3.182, 3.674, 11.014], [-0.01, 1.842, 16.802], [-0.0, 1.796, 18.931], [1.605, 0.905, 19.377], [1.683, 0.829, 16.143], [-0.002, 1.831, 21.833], [-0.036, 1.859, 23.75], [1.606, 0.911, 24.314], [1.602, 0.906, 21.281], [-1.58, 4.593, 16.764], [-1.586, 4.635, 18.683], [0.004, 3.701, 19.365], [-0.001, 3.816, 16.11], [-1.596, 4.588, 21.854], [-1.602, 4.546, 23.736], [-0.0, 3.694, 24.319], [0.003, 3.686, 21.322], [3.189, 1.827, 16.782], [3.186, 1.793, 18.766], [4.761, 0.904, 19.379], [4.679, 0.828, 16.081], [3.184, 1.84, 21.841], [3.217, 1.871, 23.73], [4.757, 0.909, 24.307], [4.762, 0.903, 21.278], [1.578, 4.602, 16.749], [1.588, 4.64, 18.671], [3.18, 3.684, 19.315], [3.182, 3.713, 16.172], [1.597, 4.59, 21.863], [1.601, 4.586, 23.753], [3.181, 3.676, 24.35], [3.18, 3.678, 21.281], [-0.01, 1.842, 26.905], [-0.0, 1.796, 29.034], [1.605, 0.905, 29.479], [1.683, 0.829, 26.245], [-1.58, 4.593, 26.866], [-1.586, 4.635, 28.785], [0.004, 3.701, 29.468], [-0.001, 3.816, 26.213], [3.189, 1.827, 26.884], [3.186, 1.793, 28.868], [4.761, 0.904, 29.482], [4.679, 0.828, 26.183], [1.578, 4.602, 26.851], [1.588, 4.64, 28.774], [3.18, 3.684, 29.418], [3.182, 3.713, 26.275]]}, "superlattice_after_relaxing": {"cell_A": [[6.364, 0.0, 0.0], [-3.182, 5.511, 0.0], [0.0, 0.0, 30.696]], "symbols": ["Ga", "N", "Ga", "N", "Ga", "N", "Ga", "N", "Ga", "N", "Ga", "N", "Ga", "N", "Ga", "N", "Ga", "N", "Ga", "N", "Ga", "N", "Ga", "N", "Ga", "N", "Ga", "N", "Ga", "N", "Ga", "N", "Ga", "N", "Ga", "N", "Ga", "N", "Ga", "N", "Ga", "N", "Ga", "N", "Ga", "N", "Ga", "N", "In", "N", "Al", "N", "Al", "N", "Ga", "N", "Al", "N", "Ga", "N", "Al", "N", "Al", "N", "Ga", "N", "Al", "N", "Al", "N", "Al", "N", "Al", "N", "Ga", "N", "Al", "N", "Al", "N", "In", "N", "Al", "N", "Al", "N", "Ga", "N", "Ga", "N", "Al", "N", "Al", "N", "Ga", "N"], "positions_A": [[0.002, 1.822, 1.277], [0.001, 1.83, 3.24], [1.59, 0.917, 3.884], [1.604, 0.902, 0.65], [0.001, 1.836, 6.467], [0.0, 1.838, 8.419], [1.59, 0.921, 9.05], [1.591, 0.918, 5.836], [0.0, 1.843, 11.643], [-0.0, 1.846, 13.609], [1.608, 0.912, 14.193], [1.589, 0.923, 11.005], [-1.593, 4.591, 1.319], [-1.592, 4.589, 3.266], [0.001, 3.665, 3.882], [0.002, 3.68, 0.704], [-1.589, 4.592, 6.464], [-1.589, 4.596, 8.417], [0.0, 3.675, 9.048], [0.001, 3.671, 5.835], [-1.595, 4.592, 11.62], [-1.598, 4.589, 13.567], [-0.0, 3.701, 14.213], [0.0, 3.675, 11.0], [3.183, 1.829, 1.301], [3.183, 1.833, 3.254], [4.776, 0.918, 3.884], [4.763, 0.901, 0.654], [3.183, 1.834, 6.467], [3.182, 1.836, 8.42], [4.775, 0.921, 9.05], [4.774, 0.918, 5.836], [3.182, 1.848, 11.621], [3.182, 1.856, 13.572], [4.756, 0.912, 14.193], [4.775, 0.924, 11.005], [1.596, 4.591, 1.321], [1.594, 4.589, 3.267], [3.183, 3.668, 3.891], [3.183, 3.672, 0.674], [1.59, 4.592, 6.464], [1.59, 4.596, 8.417], [3.182, 3.676, 9.039], [3.183, 3.672, 5.842], [1.595, 4.592, 11.62], [1.598, 4.589, 13.568], [3.182, 3.682, 14.234], [3.182, 3.678, 10.986], [-0.0, 1.837, 16.817], [-0.0, 1.799, 18.942], [1.602, 0.909, 19.398], [1.686, 0.827, 16.125], [-0.004, 1.834, 21.845], [-0.037, 1.859, 23.75], [1.605, 0.91, 24.316], [1.6, 0.909, 21.29], [-1.581, 4.604, 16.79], [-1.589, 4.643, 18.699], [0.001, 3.703, 19.382], [-0.001, 3.822, 16.162], [-1.597, 4.589, 21.865], [-1.603, 4.545, 23.737], [-0.001, 3.695, 24.322], [0.001, 3.687, 21.328], [3.182, 1.826, 16.802], [3.181, 1.794, 18.778], [4.761, 0.908, 19.395], [4.678, 0.827, 16.125], [3.184, 1.841, 21.853], [3.216, 1.872, 23.732], [4.756, 0.908, 24.31], [4.761, 0.906, 21.285], [1.58, 4.604, 16.789], [1.588, 4.643, 18.696], [3.18, 3.685, 19.335], [3.182, 3.717, 16.218], [1.596, 4.592, 21.872], [1.6, 4.586, 23.752], [3.18, 3.677, 24.354], [3.179, 3.679, 21.289], [-0.01, 1.84, 26.894], [-0.0, 1.794, 29.012], [1.605, 0.902, 29.458], [1.684, 0.827, 26.238], [-1.58, 4.592, 26.861], [-1.586, 4.63, 28.772], [0.003, 3.696, 29.459], [-0.001, 3.816, 26.205], [3.189, 1.826, 26.882], [3.186, 1.792, 28.854], [4.763, 0.902, 29.464], [4.678, 0.825, 26.177], [1.578, 4.6, 26.85], [1.589, 4.635, 28.765], [3.182, 3.68, 29.412], [3.181, 3.713, 26.267]]}, "run_times": ["r²SCAN+rVV10 relaxation of a strained layer in VASP, 2 runs (4 to 32 atoms): 84 to 1,805 s each on 16 vCPUs (AMD EPYC, Intel Xeon).", "r²SCAN and HSE06 levels of a strained layer in VASP, 2 runs (4 to 32 atoms): 319 to 1,306 s each on 16 vCPUs (AMD EPYC, Intel Xeon).", "r²SCAN levels of a strained layer, without and with spin–orbit coupling, in VASP, 2 runs (4 to 32 atoms): 88 to 585 s each on 16 vCPUs (AMD EPYC, Intel Xeon).", "r²SCAN relaxation of the superlattice in VASP, 2 runs (96 atoms): 2,107 to 2,527 s each on 60 vCPUs (AMD EPYC, Intel Xeon)."]}